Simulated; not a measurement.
{"formula": "C10H8MnO6", "space_group": "C2/c", "property": "magnetocrystalline anisotropy and orbital moments", "method": {"name": "r²SCAN with spin–orbit coupling, in the projected form, by second variation", "program": "dft", "known_error": "On insulators with first-row d³ or high-spin d⁵ ions in our tests, it missed the measured anisotropy by up to 0.35 meV per magnetic atom. On eight of those in the DFT code, second variation missed by up to 0.13 meV, which was half of that crystal's measured value, and gave the wrong sign for one with a tiny anisotropy. r²SCAN has no unique form for spins that can tilt. On 60 random magnets with small cells, in the DFT code but with older PAW data and coarser k-meshes, the spin–orbit part in its multicollinear form, which we trust less, differed from the projected form's by a median of 21%, and had the other sign for 6. In the projected form, second variation came within 10% of self-consistent runs for 56 of the 58 of those that had both."}, "notes": ["The anisotropy is for 0 K, and includes the dipolar energy.", "The remaining notes are on the crystal's structure and ground state.", "Without a U, the gap in r²SCAN+rVV10 of a compound with moments on an open d shell can be several times too narrow.", "r²SCAN+rVV10 can choose the wrong magnetic order, or give one to a crystal that really has none."], "caution": "Some of these results are doubtful; see the notes after them.", "structure": {"cell": {"a": 16.601, "b": 8.506, "c": 7.215, "beta": 98.23}, "sites": [["Mn", "4e", 0, 0.0892, 0.25], ["H", "8f", 0.0469, 0.3945, 0.0245], ["H", "8f", 0.1336, 0.5066, 0.1258], ["H", "8f", 0.1465, 0.3256, 0.006], ["H", "8f", 0.2453, 0.1019, 0.7907], ["C", "8f", 0.1011, 0.1282, 0.6085], ["C", "8f", 0.1092, 0.3889, 0.0947], ["C", "8f", 0.1759, 0.1952, 0.5478], ["C", "8f", 0.1767, 0.2787, 0.3794], ["C", "8f", 0.2492, 0.168, 0.6644], ["O", "8f", 0.0313, 0.1619, 0.5206], ["O", "8f", 0.1051, 0.3041, 0.2648], ["O", "8f", 0.1093, 0.0363, 0.747]], "relaxed_in": "r²SCAN+rVV10", "starting_structure": "a measured one from the Crystallography Open Database"}, "values": {"anisotropy_constant_MJ_per_m3": 0.0063, "anisotropy_energy_meV_per_magnetic_atom": 0.01, "easy_axis": "[1 0 0.41]", "hard_axis": "[−0.02 0 1]", "direction_is_clear_of_the_known_error": false}, "ground_state": {"method": "r²SCAN+rVV10", "program": "dft", "energy_above_hull_meV_per_atom": 239, "magnetic_order": "antiferromagnetic"}, "notes_on_the_results": {"notes": ["In the calculated order, spins are opposed in all of the Mn–Mn pairs at 3.91 Å. The real crystal's pattern can be another.", "Spin–orbit coupling is added to the collinear state by second variation. In r²SCAN the spin moments within atomic spheres are Mn ±4.07 μB. Without spin–orbit coupling, and on a rough k-mesh, the gap is about 1.9 eV.", "The easiest direction comes out as [1 0 0.41]. Spins along b cost 0.0100 meV per magnetic atom more, and along [−0.02 0 1], the hardest, 0.0699. The barrier between the first two is K = 0.0063 MJ/m³. K is less than semilocal functionals usually miss by in an insulator, so which direction is easier isn't settled.", "In meV per magnetic atom, the energy along b less that along [1 0 0.41] is made of −0.0051 from spin–orbit coupling in second variation and +0.0150 from the dipolar fields between the atoms (without a sample's shape). Half the change in each element's spin–orbit energy is Mn +0.0003, H +0.0000, C +0.0004, O −0.0053. That splits what two elements cause together equally between them, and would add up to the first part if second order were exact.", "Orbital moments projected on orthogonalised (Löwdin) atomic orbitals are all under 0.002 μB.", "The dipolar part is summed over the spin density of the run without spin–orbit coupling. It leaves out each atom's field on itself, taking an atom to be all the points that lie nearest to it. With touching spheres as the atoms, it would be +0.0025 meV per magnetic atom, in place of +0.0150.", "In its projected form, r²SCAN sees the spin density only along the direction that is being tested, so a tilt of the spins away from that direction has no exchange field.", "The finest k-mesh has 240 points, with a smearing of 0.05 eV. The directions are compared by their free energies at that smearing. The PAW data and the cutoff, of 594 eV, are the defaults of the DFT code."]}, "run_times": {"this_property": ["r²SCAN single point (50 atoms, 30 k-points, spin-polarised): 61 s on 8 vCPUs (Intel Xeon).", "NumPy and SciPy, dipolar sum over the spin density: 47 s on 8 vCPUs (Intel Xeon).", "r²SCAN single point with force-theorem magnetic anisotropy, continued from the converged state, 2 runs (50 atoms, 30 k-points, spin-polarised): 87 s and 5.4 min (240-point k-mesh for the non-self-consistent bands) on 8 vCPUs (Intel Xeon).", "Together these used 69 vCPU-minutes."]}}